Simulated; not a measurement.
{"formula": "Cs3Cu5O4", "space_group": "P2_1/c", "property": "relaxed structure and formation energy", "method": {"name": "r²SCAN", "program": "dft", "known_error": "On oxides and halides in our tests, it missed measured formation enthalpies by 0.07 eV per atom and volumes by 1% on average. Its competing phases and elements may have used any of our builds. Put on one zero, their energies agreed within 0.13 meV per atom in nine of ten, but about one magnetic run in fifty ended in another state."}, "notes": ["A learned potential took the relaxation's first steps, and DFT finished it. No distortion of lower symmetry was looked for, except any that an order of spins or orbitals brings, so the crystal may be unstable against one.", "The hull is built from a list of measured and predicted phases of these elements, in the same method. Most of those were relaxed by a learned potential and then loosely by DFT, which in a few left the potential's cell as it was.", "In our tests the cohesive energies of 22 transition metals missed by 0.4 eV per atom on average, and a compound carries its elements' errors in proportion.", "A label such as Cs1 counts that element's sites, in the structure's order.", "The formation energy is relative to bcc Cs, fcc Cu and O₂ molecules.", "Our list of phases has no other structure of this formula, so none was compared.", "r²SCAN binds monovalent Cu in oxides too weakly against divalent Cu and the metal, by about 0.1 eV for each Cu atom in our test against measurement. So it makes Cu₂O unstable against CuO and Cu, though the real one is stable.", "r²SCAN puts Cu's and Ag's filled d levels too high, so such a compound's gap is typically 0.8 to 1.5 eV too narrow, and can close."], "structure": {"cell": {"a": 10.338, "b": 7.524, "c": 14.801, "beta": 106.24}, "sites": [["Cs", "4e", 0.1037, 0.1704, 0.0932], ["Cs", "4e", 0.2764, 0.7011, 0.0817], ["Cs", "4e", 0.3209, 0.0899, 0.8917], ["Cu", "4e", 0.0665, 0.074, 0.3711], ["Cu", "4e", 0.0643, 0.68, 0.74], ["Cu", "4e", 0.2941, 0.5662, 0.8562], ["Cu", "4e", 0.4295, 0.0445, 0.2329], ["Cu", "4e", 0.4716, 0.2057, 0.6276], ["O", "4e", 0.0044, 0.2072, 0.8852], ["O", "4e", 0.1339, 0.6518, 0.8676], ["O", "4e", 0.3995, 0.0742, 0.1074], ["O", "4e", 0.4597, 0.021, 0.3596]], "relaxed_in": "r²SCAN", "before_relaxation": {"source": "a measured one from the Crystallography Open Database", "space_group": "P2_1/c", "cell": {"a": 10.277, "b": 7.614, "c": 14.734, "beta": 106.46}, "sites": [["Cs", "4e", 0.0999, 0.1705, 0.0928], ["Cs", "4e", 0.277, 0.7086, 0.0818], ["Cs", "4e", 0.3197, 0.0847, 0.891], ["Cu", "4e", 0.0635, 0.0801, 0.3756], ["Cu", "4e", 0.0646, 0.6731, 0.7408], ["Cu", "4e", 0.2967, 0.5595, 0.8612], ["Cu", "4e", 0.4279, 0.0483, 0.2322], ["Cu", "4e", 0.4637, 0.2004, 0.6232], ["O", "4e", 0.0032, 0.2017, 0.8863], ["O", "4e", 0.1343, 0.6421, 0.8711], ["O", "4e", 0.3912, 0.0804, 0.1046], ["O", "4e", 0.4637, 0.0225, 0.3601]]}}, "values": {"formation_energy_eV_per_atom": -0.951, "energy_above_hull_meV_per_atom": 0, "cohesive_energy_eV_per_atom": 3.69, "band_gap_eV": 1.98, "gap_is_direct": true, "least_direct_gap_eV": 1.98, "density_g_per_cm3": 4.69, "volume_Å3_per_atom": 23.03, "magnetic_order": "none", "dimensions_of_bonding": 3, "is_polar": false, "nearest_neighbours_Å": {"Cu–O": 1.8, "Cs–O": 2.95}, "neighbours": {"Cs1": "4 O at 2.97 to 3.10 Å [CsO₄, with angles of 93 to 160°]", "Cs2": "4 O at 2.95 to 3.15 Å [CsO₄, with angles of 89 to 151°]", "Cs3": "5 O (4 at 3.07 to 3.36 and 1 at 3.79 Å) and 5 Cu at 3.60 to 3.73 Å", "Cu1, Cu2, Cu4 and Cu5": "2 O at 1.80 to 1.84 Å (175 to 180° apart) and 3 Cu at 2.56 to 2.77 Å", "Cu3": "2 O at 1.82 and 1.83 Å (173° apart) and 4 Cu at 2.59 to 2.72 Å", "O1 and O3": "2 Cu at 1.80 to 1.81 Å (90 to 92° apart) and 4 Cs at 2.97 to 3.36 Å [OCu₂Cs₄ octahedron, uneven bonds, angles 79 to 101°]", "O2": "3 Cu (1 at 1.83 and 2 at 1.84 Å) and 3 Cs (1 at 2.99, 1 at 3.12 and 1 at 3.79 Å) [OCu₃Cs₃ octahedron, uneven bonds, angles 74 to 99°]", "O4": "3 Cu (2 at 1.82 and 1 at 1.84 Å) and 2 Cs at 2.95 and 3.35 Å [OCu₃Cs₂ square pyramid]"}, "shortest_distances_of_other_pairs_Å": {"Cs–Cu": 3.49, "Cs–Cs": 3.93}, "lowest_mixture_of_other_formulas": [{"formula": "CsCuO", "space_group": "Cmcm", "share_of_atoms": 0.5, "formation_energy_eV_per_atom": -1.072, "structure_is_from": "the Materials Project"}, {"formula": "CsCu3O2", "space_group": "P-3m1", "share_of_atoms": 0.5, "formation_energy_eV_per_atom": -0.818, "structure_is_from": "the Materials Project"}], "energy_above_that_mixture_meV_per_atom": -5}, "measured": ["Measured at an unlisted temperature: a = 10.277 Å, b = 7.614 Å, c = 14.734 Å and β = 106.46° (Möller, Zeitschrift für anorganische und allgemeine Chemie 627, 1192, 2001; COD 1526028). The relaxed volume is the same. In the measured cell, the relaxed fractional coordinates put every atom within 0.10 Å of its measured place.", "Measured: volume 23.04 Å³/atom (diffraction)."], "notes_on_the_results": {"notes": ["The relaxed crystal is itself among the listed phases, one from the Materials Project, and the Materials Project or the COD lists a sample in its space group.", "No moments survive from a start with parallel spins.", "The band gap is direct, at Γ. The valence bands are as high at a point near k = (0.11, 0, 0.44), to within 0.01 eV. Here k is in the reciprocal axes of the conventional cell."]}, "run_times": {"relaxation_and_ground_state": ["The learned potential PET-MAD, first guess at the structure, which DFT may not use (48 atoms): 15 s on 4 vCPUs (AMD EPYC).", "r²SCAN single point, 2 runs (48 atoms): 17 s (12 k-points, spin-polarised) and 45 s (36 k-points) on 16 vCPUs.", "r²SCAN relaxation (48 atoms, 12 k-points, 4 steps): 13 s on 16 vCPUs (AMD EPYC).", "r²SCAN single point with band energies, 3 runs (48 atoms, 12 k-points): from 13 s (bands at 10 k-points) to 25 s (bands at 34 k-points) on 16 vCPUs (AMD EPYC), summing to 55 s.", "Together these used 36 vCPU-minutes."]}}